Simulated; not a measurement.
{"formula": "V2Fe3Co4", "space_group": "C2/m", "property": "plasma frequency and Fermi velocity", "method": {"name": "r²SCAN", "program": "The DFT code and BoltzTraP2 26.3.1", "known_error": "In our tests on 28 metals, its plasma frequencies missed the measured ones by 13% in the median and were mostly too high, most of all in the magnets Fe and FeSn, at 1.7 and 2.6 times the measured."}, "notes": ["BoltzTraP2 interpolated the bands from 1564 irreducible k-points. The sums over the Fermi surface are at 300 K, without spin–orbit coupling. The plasma frequency is Drude's, unscreened. All electrons are taken to have one mean free path λ, which isn't calculated. Correlations that make electrons heavier are left out.", "These are the figures of the magnetic order that is given, and can change much with that order.", "The remaining notes are on the crystal's structure and ground state.", "r²SCAN puts the magnetic metals Cr, Fe and Co too low in energy beside many of their compounds, so one that has been made can seem unstable, most of all where that element is among its competing phases.", "r²SCAN can give a metal moments that are too large, or that the real one lacks, and can choose the wrong order."], "caution": "The crystal's structure or ground state is in some doubt; see the notes after the results.", "values": {"plasma_frequency_eV": 3.66, "rms_fermi_velocity_1e5_m_per_s": 2.79, "resistivity_times_mean_free_path_1e-16_ohm_m2": 11.3, "lowest_plasma_frequency_eV": 3.12, "highest_plasma_frequency_eV": 4.01, "resistivity_times_mean_free_path_along_best_axis_1e-16_ohm_m2": 9.63, "resistivity_times_mean_free_path_along_worst_axis_1e-16_ohm_m2": 14.3, "spin_polarisation_of_current_percent": -2}, "structure": {"cell": {"a": 8.982, "b": 2.915, "c": 8.536, "beta": 109.13}, "sites": [["V", "4i", 0.3328, 0, 0.7768], ["Fe", "2a", 0, 0, 0], ["Fe", "4i", 0.3367, 0, 0.4477], ["Co", "4i", 0.0037, 0, 0.6664], ["Co", "4i", 0.3349, 0, 0.1078]], "relaxed_in": "r²SCAN", "starting_structure": "a calculated one from the Alexandria database"}, "ground_state": {"method": "r²SCAN", "program": "dft", "energy_above_hull_meV_per_atom": 120, "magnetic_order": "ferrimagnetic"}, "notes_on_the_results": {"notes": ["The plasma frequency is 4.01 eV along b, 3.79 at 2° from [101] and 3.12 at 5° from [10−1], with a root mean square of 3.66.", "The resistivity times λ is 9.63 × 10⁻¹⁶ Ω m² along b, 10.8 at 5° from [101] and 14.3 at 9° from [10−1], with a harmonic mean of 11.3.", "The mean plasma frequency is 2.57 eV for the majority spin and 2.61 eV for the minority spin, which add in squares. In these sums the two spins have 0.25 and 0.52 states per eV and atom, with root-mean-square velocities of 3.41 and 2.43 × 10⁵ m/s. With one relaxation time, the current's spin polarisation is 2%, in favour of the minority spin.", "The remaining notes are on the crystal's structure and ground state.", "The crystal's relaxation moved far from the starting structure."]}, "run_times": {"this_property": ["r²SCAN single point with band energies, 9 runs (9 atoms, 864 k-points, spin-polarised): from 23 s to 37 s (both of those: bands at 391 k-points) on 16 vCPUs (AMD EPYC), summing to 4.4 min.", "BoltzTraP2, band interpolation and Boltzmann transport, 3 runs (9 atoms, 16 bands): from 9 s (551 irreducible k-points) to 18 s (1,564 irreducible k-points) on 4 vCPUs (Intel Xeon), summing to 37 s.", "Together these used 73 vCPU-minutes."]}}